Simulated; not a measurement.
{"formula": "Sc(H2PO4)3", "space_group": "R3c", "property": "surface energy and band edges", "of": {"face": "(0 1 -1 2)", "terminations": ["HO, with O at 0.72 Å and P at 1.15 Å beneath it as cut", "H, with O at 0.44 Å and PO at 1.97 Å beneath it as cut"]}, "method": {"name": "r²SCAN on a slab", "program": "dft"}, "notes": ["The cut isn't flat, but goes round some atoms.", "The cut breaks 2.4 Sc–O (2.07 Å) bonds per nm², besides 7.3 H···O (1.82 to 1.84 Å) hydrogen bonds, for the two new faces together.", "The slab's two sides differ, so its energy and stress are their means, and any pair of numbers is in the order of the terminations.", "The slab is bare and stoichiometric. A learned potential (PET-OMat) chose its cut.", "The remaining notes are on the crystal's structure and ground state.", "The gap in r²SCAN is typically 20 to 30% too narrow, by our tests."], "caution": "Some of these results are doubtful; see the notes after them.", "values": {"mean_surface_energy_J_per_m2": null, "ionisation_energy_eV": null, "electron_affinity_eV": null}, "structure": {"cell": {"a": 8.3, "c": 26.02}, "sites": [["Sc", "6a", 0, 0, -0.0006], ["H", "18b", -0.0162, 0.4967, 0.019], ["H", "18b", 0.0526, 0.2615, 0.7622], ["P", "18b", 0.0105, 0.3314, 0.5836], ["O", "18b", 0.0327, 0.5022, 0.9498], ["O", "18b", 0.0541, 0.2285, 0.544], ["O", "18b", 0.1604, 0.4371, 0.622], ["O", "18b", 0.1798, 0.3813, 0.8889]], "relaxed_in": "r²SCAN", "starting_structure": "a calculated one from the Materials Project", "slab": {"atoms": 132, "thickness_A": 18.9, "surface_cell": {"a": 8.3, "b": 9.91, "gamma": 90.0}}}, "ground_state": {"method": "r²SCAN", "program": "dft", "energy_above_hull_meV_per_atom": 0, "magnetic_order": "none"}, "notes_on_the_results": {"notes": ["As cut, the slab has an electric field inside, from a polar cut or from charge that passes between its sides, and it wasn't relaxed. Another termination of this face needn't have one. Such a field tilts a slab's levels, and makes its energy depend on its thickness. So its figures are unreliable, and none is given as a value."], "on_the_method": {"known_error": "None applies, since it gives no value."}}, "run_times": {"this_property": ["The learned potential PET-OMat, first guess at the structure, which DFT may not use (44 atoms): 21 s on 4 vCPUs (AMD EPYC).", "The learned potential PET-OMat, screening and relaxations of candidate slabs, 9 runs: from 7 s (at most 128 atoms) to 19 min (at most 200 atoms, 10 faces) on 16 vCPUs, summing to 50 min.", "r²SCAN single point, 16 runs: from 19 s (44 atoms, 42 k-points) to 26 min (264 atoms, 20 k-points, cell with vacuum) on 16 vCPUs, summing to 88 min.", "r²SCAN single point, 4 runs (44 atoms): from 33 s to 57 s (both of those: 36 k-points) on 4 vCPUs (AMD EPYC), summing to 2.9 min.", "r²SCAN single point with band energies (44 atoms, 16 k-points, bands at 1 k-point): 17 s on 4 vCPUs (AMD EPYC).", "HSE06 single point (44 atoms, 16 k-points): 19 s on 16 vCPUs (AMD EPYC).", "Together these used 37 vCPU-hours.", "These runs were for 5 cuts of its faces together."]}}